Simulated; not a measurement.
{"formula": "YVW2O8", "space_group": "P2/c", "property": "relaxed structure and formation energy", "method": {"name": "r²SCAN+U (U = 1 eV on V and 3 eV on W)", "program": "dft", "known_error": "On oxides and halides with a U in our tests, it missed measured formation enthalpies by 0.03 eV per atom and volumes by 1% on average. Its competing phases and elements may have used any of our builds. Put on one zero, their energies agreed within 0.13 meV per atom in nine of ten, but about one magnetic run in fifty ended in another state."}, "notes": ["A learned potential took the relaxation's first steps, and DFT finished it. No distortion of lower symmetry was looked for, except any that an order of spins or orbitals brings, so the crystal may be unstable against one.", "The values with spin–orbit coupling rest on a further run, with no atom moved and the spins started along c. All the others leave it out.", "The hull is built from a list of measured and predicted phases of these elements, in the same method. Most of those were relaxed by a learned potential and then loosely by DFT, which in a few left the potential's cell as it was.", "The energies of the metals with a U, and of O₂, F₂ and Cl₂, each have a shift that is fitted to measured formation enthalpies.", "A label such as O1 counts that element's sites, in the structure's order.", "The formation energy is relative to hcp Y (ferromagnetic in r²SCAN, unlike the real metal; the moments lower that metal by about 40 meV per Y atom), V's fitted energy, W's fitted energy and O₂'s fitted energy.", "The formation energy isn't corrected for spin–orbit coupling.", "The gap in r²SCAN+U may be too narrow, but a U on Mo or W can also open a gap in a crystal that is really a metal.", "The magnetic orders were compared without spin–orbit coupling, which is strong on W, and can change which is lowest.", "r²SCAN+U can choose the wrong magnetic order, or give one to a crystal that really has none."], "caution": "Some of these results are doubtful; see the notes after them.", "structure": {"cell": {"a": 5.218, "b": 5.652, "c": 10.764, "beta": 116.05}, "sites": [["Y", "2e", 0, 0.1721, 0.25], ["V", "2f", 0.5, 0.8328, 0.25], ["W", "4g", 0.2407, 0.3373, 0.9952], ["O", "4g", 0.1737, 0.4001, 0.6153], ["O", "4g", 0.251, 0.1131, 0.1227], ["O", "4g", 0.2861, 0.146, 0.8583], ["O", "4g", 0.3279, 0.3818, 0.4075]], "relaxed_in": "r²SCAN+U (U = 1 eV on V and 3 eV on W)", "before_relaxation": {"source": "a calculated one from the Materials Project", "space_group": "P2/c", "cell": {"a": 5.316, "b": 5.781, "c": 10.886, "beta": 116.32}, "sites": [["Y", "2e", 0, 0.1647, 0.25], ["V", "2f", 0.5, 0.8353, 0.25], ["W", "4g", 0.2442, 0.3418, 0.9968], ["O", "4g", 0.1767, 0.3954, 0.614], ["O", "4g", 0.2486, 0.1143, 0.1241], ["O", "4g", 0.286, 0.1423, 0.8587], ["O", "4g", 0.3243, 0.3853, 0.4031]]}}, "values": {"formation_energy_eV_per_atom": -2.596, "energy_above_hull_meV_per_atom": 64, "band_gap_eV": 0.73, "gap_is_direct": false, "least_direct_gap_eV": 0.82, "density_g_per_cm3": 7.4, "volume_Å3_per_atom": 11.88, "magnetic_order": "ferromagnetic", "kind_of_order_is_decided_in_this_method": true, "net_moment_μB_per_formula_unit": 4.0, "band_gap_with_spin_orbit_eV": 0.75, "dimensions_of_bonding": 3, "is_polar": false, "nearest_neighbours_Å": {"W–O": 1.85, "V–O": 1.94, "Y–O": 2.16}, "neighbours": {"Y": "6 O (2 at 2.16 and 4 at 2.30 Å) [YO₆ octahedron, angles 77 to 113°]", "V": "6 O (2 at 1.94, 2 at 2.12 and 2 at 2.14 Å) [VO₆ octahedron, uneven bonds, angles 84 to 104°]", "W": "6 O at 1.85 to 2.10 Å [WO₆ octahedron, uneven bonds, angles 73 to 104°]", "O1": "2 W at 1.99 and 2.10 Å and 1 V at 2.14 Å", "O2 and O3": "1 W at 1.85 to 1.92 Å, 1 V at 1.94 to 2.12 Å and 1 Y at 2.30 Å", "O4": "2 W at 2.00 and 2.04 Å and 1 Y at 2.16 Å"}, "shortest_distances_of_other_pairs_Å": {"W–W": 3.15, "Y–V": 3.24, "V–W": 3.59, "Y–W": 3.61}, "lowest_mixture_of_other_formulas": [{"formula": "VWO4", "space_group": "Cmmm", "share_of_atoms": 0.5, "formation_energy_eV_per_atom": -2.332, "structure_is_by_analogy": true}, {"formula": "Y2WO6", "space_group": "P2/c", "share_of_atoms": 0.375, "formation_energy_eV_per_atom": -3.321, "structure_is_from": "the Materials Project"}, {"formula": "WO2", "space_group": "P4_2/mnm", "share_of_atoms": 0.125, "formation_energy_eV_per_atom": -1.988, "structure_is_from": "the Materials Project"}], "energy_above_that_mixture_meV_per_atom": 64}, "notes_on_the_results": {"notes": ["Through its 6 O, Y shares edges with 2 V, and corners with 8 W. Through its 6 O, V shares edges with 2 Y, and corners with 8 W. Through its 6 O, W shares edges with 2 W, and corners with 4 Y and 4 V.", "Another structure of this formula, one from the Materials Project in space group P1, lies 66 meV per atom above the crystal.", "Occupations of the d shells' natural orbitals, out of 1 for each spin, with U = 1 eV on V and 3 eV on W: V, majority 0.98, 0.96, 0.31, 0.23, 0.20 and minority 0.21, 0.15, 0.09, 0.07, 0.05; W, majority 0.94, 0.38, 0.36, 0.33, 0.31 and minority 0.36, 0.34, 0.26, 0.24, 0.18.", "The electrons with a U may settle in several states, and this is the lowest that a search found in this cell.", "The band gap is indirect, from the zone-boundary point k = (0, 0.5, 0) to Γ. Both edges of the gap belong to the majority spin. The least direct gap within one spin lies at Γ. Here k is in the reciprocal axes of the conventional cell.", "A U works against bonds between atoms of Mo or W, and favours moments in their place. In our tests the U stretched the Mo–Mo pairs of four halides 0.6 to 0.7 Å beyond their measured lengths, which r²SCAN alone missed by 0.2 to 0.3. It stretched two other crystals' by 0.2, and left several as they were. In this crystal, atoms of Mo or W have moments, and their polyhedra share edges or faces. Not all such neighbours really bond. But if these do, their moments, their couplings and the gap may be false, and a form with shorter bonds may be more stable. An oxide may also seem much more stable than it is: of 36 with such moments, the U lowered the energy above the hull in 28, and by over 100 meV per atom in 11."]}, "run_times": {"relaxation_and_ground_state": ["The learned potential PET-OMat, first guess at the structure, which DFT may not use (24 atoms): 11 s on 4 vCPUs (Intel Xeon).", "r²SCAN+U single point, 21 runs: from 11 s (24 atoms, 24 k-points, spin-polarised, light settings) to 5.0 min (48 atoms, 72 k-points, spin-polarised) on 4 vCPUs, summing to 34 min.", "r²SCAN+U single point, 9 runs (spin-polarised, light settings): from 8 s (24 atoms, 64 k-points) to 42 s (48 atoms, 24 k-points) on 16 vCPUs, summing to 3.4 min.", "r²SCAN+U single point, 5 runs (spin-polarised): from 4 s (24 atoms, 140 k-points) to 6 s (48 atoms, 32 k-points, light settings) on one H100 GPU, summing to 24 s.", "r²SCAN+U search for the lowest filling of the orbitals, 2 runs (24 atoms, 12 k-points, spin-polarised, light settings): 26 s to 6.0 min each on 4 vCPUs (Intel Xeon).", "r²SCAN+U relaxation (24 atoms, 75 k-points, spin-polarised, 8 steps): 4.5 min on 4 vCPUs (AMD EPYC 7R43).", "r²SCAN+U relaxation, 2 runs (48 atoms, spin-polarised): 53 s (45 k-points, 7 steps) and 58 s (36 k-points, 9 steps) on 16 vCPUs (AMD EPYC).", "r²SCAN+U single point with band energies (24 atoms, 144 k-points, bands at 154 k-points, spin-polarised): 66 s on 16 vCPUs (Intel Xeon).", "r²SCAN+U single point with band energies, 2 runs (24 atoms, spin-polarised): 29 s (48 k-points, bands at 18 k-points) and 71 s (144 k-points, bands at 10 k-points) on 4 vCPUs (Intel Xeon).", "r²SCAN+U+SOC single point with band energies (24 atoms, 48 k-points, bands at 18 k-points): 2.7 min on 16 vCPUs (AMD EPYC).", "Together these used 5.5 vCPU-hours and 24 s of an H100."]}}